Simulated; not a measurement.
{"property": "migration barrier of a dopant or an impurity", "host": "SiC", "host_structure": "3C", "guest": "Ca", "defect": "interstitial Ca", "charge": 2, "unpaired_electrons": 0, "choice_of_charge": "Only this charge was tried. It needn't be the stable one at a given Fermi level.", "definition": "The highest point of the lowest path that was found on which the guest can travel without end in at least one direction, counted from the defect's lowest form (a form is a relaxed local minimum), at a fixed charge and spin. As for diffusion in equilibrium, the path needn't pass through that form, though a guest that starts there has to get out of it first. The guest may take a host atom's site while that atom stays beside it (within 3.3 Å for the lowest form, unless the path has a lower one, and about 4.7 Å on the way, or 0.3 Å more in the larger cell). It leaves out the energy to form the defect, and any trapping at others.", "method": "Plane-wave PAW DFT in our DFT code, on the host's r²SCAN lattice, with the supercell fixed and all atoms free. Forms were relaxed from many starts and joined by climbing-image elastic bands, in r²SCAN at 420 eV, in 128 sites with one mean-value k-point. The search then went on from its low forms and hops in 250 sites with one mean-value k-point. In all it took 170 relaxations and 134 bands in r²SCAN. r²SCAN's barrier is from single points on the deciding structures, at 520 eV with 2×2×2 k-points. HSE06's adds to each of those the change from r²SCAN to HSE06 in the 128-site cell, where both relaxed the forms and the bands. HSE06 had no search of its own. The barrier has no spin polarisation. Single points at 420 eV, with the searches' k-points, then tested the lowest form and the highest saddle against r²SCAN's triplet and, if that lay under 2.5 eV above, against a start with opposite spins. Warnings about magnetism can come from those. A charged cell has a uniform background, and no correction, which would nearly cancel in a barrier. There is no zero-point, thermal, spin–orbit or added dispersion term.", "known_errors": "Against measured barriers of interstitials, r²SCAN missed 13 in covalent semiconductors, mostly silicon, by 0.11 eV on average (at worst 0.75 too low); 5 of H, Li and He in TiO₂, SnO₂ and In₂O₃ by 0.42 eV on average (at worst 1.15 too low); and 10 loosely measured ones, most in nitrides, by 0.43 eV on average (at worst 1.15 too low). HSE06 did about as well. None was of a halogen or in HfO₂, ZrO₂ or Al₂O₃, and a measured barrier can include trapping or be along a harder direction. The search can miss a lower form or path. A second one, with other random starts and twice the effort, moved 3 of 97 barriers by over 0.1 eV. VASP, on the same structures, came within 0.02 eV of 18 r²SCAN barriers of closed-shell defects in hosts with a gap, on average, and 0.11 at worst.", "migration_barrier_eV": {"r2SCAN": 1.53, "HSE06": 1.45}, "r2SCAN_barrier_is_for_travel": "in all three dimensions", "directions": {"about": "These are r²SCAN's as relaxed, and those by extent count from form A. Directions and planes are in the conventional cell, and stand for their equivalents, which together may span more dimensions than one path does. All but the lowest had a lighter search, and so are upper bounds.", "r2SCAN_barriers_by_extent_of_travel_eV": {"in all three dimensions": 1.53}, "if_it_never_rests_on_a_host_site": {"r2SCAN_barrier_eV": 1.1, "from_a_form_whose_r2SCAN_energy_is_eV": 0.43, "which_is": "Ca between the sites. Nearest to the guest are 4 C at 2.05 Å and 6 Si at 2.41 Å."}}, "path": {"about": "Structures and energies here are r²SCAN's as relaxed, before the final single points, and energies count from form A. A letter stands for all of a form's copies by symmetry, and a hop may be taken either way. Up to five of the lowest forms are listed, with those on the path. Other atoms than those named may lie well off their sites.", "forms": {"A": {"r2SCAN_energy_eV": 0.0, "is": "Ca 0.4 Å from a site of Si, with a displaced Si atom 2.5 Å from it. Nearest to the guest are 2 C at 2.13 Å, 2 C at 2.37 to 2.39 Å and 1 Si at 2.55 Å."}, "B": {"r2SCAN_energy_eV": 0.43, "is": "Ca between the sites. Nearest to the guest are 4 C at 2.05 Å and 6 Si at 2.41 Å."}, "C": {"r2SCAN_energy_eV": 0.87, "is": "Ca between the sites. Nearest to the guest are 4 Si at 2.22 Å and 6 C at 2.26 Å."}, "D": {"r2SCAN_energy_eV": 1.33, "is": "Ca between the sites, with a displaced Si atom 2.3 Å from it. Nearest to the guest are 1 C at 2.03 Å, 2 C at 2.26 Å, 2 Si at 2.29 to 2.30 Å, 2 C at 2.51 Å and 2 Si at 2.52 to 2.53 Å."}, "E": {"r2SCAN_energy_eV": 1.37, "is": "Ca 0.7 Å from a site of Si, with a displaced Si atom 2.2 Å from it. Nearest to the guest are 1 C at 1.96 Å, 1 Si at 2.19 Å and 3 C at 2.38 to 2.39 Å."}}, "hops": [{"hop": 1, "between": ["C", "D"], "largest_moves": "Si by 1.2 Å and Ca by 0.8 Å", "r2SCAN_energies_along_it_eV": [0.87, 1.2, 1.53, 1.43, 1.35], "is_the_highest": true}, {"hop": 2, "between": ["D", "E"], "largest_moves": "Ca by 1.0 Å", "r2SCAN_energies_along_it_eV": [1.33, 1.41, 1.42, 1.37, 1.34]}], "a_sequence_of_hops_that_repeats": [1, 2, 2, 1], "at_the_highest_saddle": "Nearest to the guest are 5 C at 2.08 to 2.35 Å and 4 Si at 2.21 to 2.37 Å.", "r2SCAN_top_of_the_lowest_path_found_that_passes_through_A_as_relaxed_eV": 1.68}, "other_spins_with_energies_over_this_lowest_form": [{"unpaired_electrons": 2, "lowest_form_eV": {"r2SCAN_in_the_smaller_cell": 0.6}, "top_of_its_path_eV": {"r2SCAN_in_the_smaller_cell": 2.32}}], "r2SCAN_as_relaxed_by_sites_in_the_supercell_eV": {"128": 1.58, "250": 1.53, "128, for the larger cell's form and saddle": 1.51}, "structures": {"about": "The cells are the host's r²SCAN ones. The atoms are those within 4.5 Å of the guest, in Å from it, as r²SCAN relaxed them. The saddle needn't lie beside the lowest form.", "space_group": "F-43m (216)", "conventional_cell_ang": [[4.356, 0.0, 0.0], [0.0, 4.356, 0.0], [0.0, 0.0, 4.356]], "supercell_ang": [[0.0, 10.891, 10.891], [10.891, 0.0, 10.891], [10.891, 10.891, 0.0]], "lowest_form": ["Ca 0.00 0.00 0.00", "C 1.34 -1.38 -0.91", "C -1.38 1.35 -0.90", "C 1.13 1.14 1.74", "C -1.16 -1.15 1.73", "Si -0.02 -0.01 2.55", "Si 2.22 -0.08 -1.81", "Si -0.09 2.23 -1.81", "Si 0.05 -2.25 -1.81", "Si -2.26 0.06 -1.81", "Si 2.17 2.18 0.42", "Si -2.21 -2.19 0.42", "Si 2.21 -2.24 0.38", "Si -2.25 2.22 0.38", "C 1.06 1.07 -2.81", "C -1.10 -1.09 -2.81", "C 3.23 1.05 -0.65", "C 1.04 3.24 -0.65", "C -1.09 -3.26 -0.65", "C -3.27 -1.08 -0.65", "Si 2.37 0.02 2.64", "Si 0.01 2.38 2.64", "Si -0.05 -2.40 2.64", "Si -2.41 -0.04 2.64", "C 3.27 -1.12 1.52", "C -1.13 3.28 1.52", "C 1.08 -3.30 1.52", "C -3.32 1.10 1.52", "Si -0.02 -0.01 -3.92", "C 1.03 -1.06 3.67", "C -1.08 1.04 3.67", "Si 4.35 -0.02 0.42", "Si -0.03 4.37 0.42", "Si -0.02 -4.39 0.42", "Si -4.40 -0.01 0.42"], "highest_saddle": ["Ca 0.00 0.00 0.00", "C -0.33 -0.31 2.03", "Si -1.44 -1.43 0.88", "C 2.21 -0.02 -0.49", "C -0.03 2.21 -0.49", "Si 1.58 1.59 0.36", "C -0.12 -2.30 -0.41", "C -2.31 -0.11 -0.41", "Si 1.06 -1.27 -1.68", "Si -1.28 1.07 -1.67", "C -0.09 -0.08 -2.63", "Si 0.96 -1.22 2.90", "Si -1.23 0.97 2.90", "Si 3.19 -1.16 0.68", "Si -1.18 3.20 0.68", "C 2.07 -2.25 1.75", "C -2.26 2.08 1.75", "Si 1.00 -3.37 0.68", "Si -3.38 1.01 0.68", "C 2.23 2.24 1.84", "Si 3.27 1.04 -1.61", "Si 1.03 3.28 -1.61", "Si -1.20 -3.38 -1.52", "Si -3.39 -1.19 -1.52", "C -2.44 -2.43 1.89", "C 2.11 2.12 -2.63", "Si 1.01 1.02 -3.72", "Si -1.20 -1.19 -3.72", "C 2.13 -2.31 -2.66", "C -2.32 2.14 -2.66", "C -2.28 -2.27 -2.61", "Si 3.20 0.99 2.88", "Si 0.98 3.21 2.88", "C 2.07 -0.08 3.93", "C -0.09 2.08 3.93"]}, "warnings_in_any_run_including_those_set_aside": {"cutoff_below_recommended": "The cutoff of 420 eV is below the recommended 500 eV.", "neb_end_point": "The last end point has a residual force of 0.112 eV/Å, so the barrier from this end point is underestimated.", "barrier_in_doubt": "The path is highest at an end point, so it has no barrier, to the accuracy of force_tolerance.", "lost_moment": "An atom or the cell lost its initial magnetic moment.", "changed_spin": "The magnetic moment of an atom or the cell changed by 0.1 Bohr magnetons between two SCF runs.", "neb_electronic_states": "The barrier may be based on energies from two different electronic states."}, "run_times": ["a first look at one charge, with several r²SCAN relaxations side by side, in our DFT code (129 atoms): 96 s on 16 vCPUs (AMD EPYC).", "a stretch of the search, which is many r²SCAN relaxations and elastic bands, in our DFT code, 5 runs (129 to 251 atoms): 2,147 to 6,367 s each on 16 vCPUs (AMD EPYC).", "r²SCAN single point, in our DFT code, 6 runs (129 atoms): 10 to 19 s each on 16 vCPUs (AMD EPYC).", "r²SCAN single point, at the higher cutoff and on the finer mesh, in our DFT code, 4 runs (251 atoms): 98 to 106 s each on 16 vCPUs (AMD EPYC).", "relaxations in r²SCAN and then in HSE06, in our DFT code (129 atoms): 77 s on 16 vCPUs (AMD EPYC).", "elastic bands in r²SCAN and then in HSE06, with their ends' relaxations, in our DFT code, 3 runs (129 atoms): 360 to 483 s each on 16 vCPUs (AMD EPYC).", "HSE06 single point, in our DFT code (129 atoms): 64 s on 16 vCPUs (AMD EPYC).", "r²SCAN single points that test a closed shell against spin-polarised states, in our DFT code (251 atoms): 225 s on 16 vCPUs (AMD EPYC).", "r²SCAN and HSE06 single points that test a closed shell against spin-polarised states, in our DFT code, 2 runs (129 atoms): 343 to 367 s each on 16 vCPUs (AMD EPYC)."]}